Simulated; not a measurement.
{"formula": "KTaO3", "space_group": "Pm-3m", "property": "relaxed structure and ground state", "method": {"name": "r²SCAN", "program": "dft", "spin_orbit_shift_from": {"band gap": "r²SCAN+SOC", "formation energy": "r²SCAN+SOC"}, "in_general": "The crystal is relaxed with density functional theory in a plane-wave PAW code, using r²SCAN, a meta-GGA functional, with spin. DFT starts from a learned potential's guess (PET-MAD or PET-OMat) where that lies near the starting structure, and from the starting structure too where the guess goes far. A few collinear magnetic orders are tried wherever a moment survives, and the relaxation keeps the starting symmetry unless such an order lowers it. All this is at 0 K, for perfectly ordered crystals, without zero-point energy, spin–orbit coupling, a Hubbard U or long-range dispersion forces."}, "structure": {"cell": {"a": 3.99}, "sites": [["K", "1a", 0, 0, 0], ["Ta", "1b", 0.5, 0.5, 0.5], ["O", "3c", 0, 0.5, 0.5]], "relaxed_in": "r²SCAN", "starting_structure": "a measured one from the Crystallography Open Database", "before_relaxation": {"space_group": "Pm-3m", "cell": {"a": 3.988}, "sites": [["K", "1a", 0, 0, 0], ["Ta", "1b", 0.5, 0.5, 0.5], ["O", "3c", 0, 0.5, 0.5]]}}, "values": {"volume_Å3_per_atom": 12.71, "density_g_per_cm3": 7.01, "formation_energy_eV_per_atom": -2.928, "cohesive_energy_eV_per_atom": 6.39, "band_gap_eV": 2.62, "least_direct_gap_eV": 3.26, "formation_energy_with_spin_orbit_eV_per_atom": -2.924, "band_gap_with_spin_orbit_eV": 2.48, "magnetic_order": "none"}, "measured": ["Measured at 298 K: a = 3.988 Å (Zhurova et al., Acta Crystallographica B, 2000; COD 2102087). The relaxed volume is 0.1% larger."], "notes_on_the_results": {"notes": ["Relaxed KTaO₃: space group Pm-3m, 5 atoms in the primitive cell, 12.71 Å³ per atom, 7.01 g/cm³", "Neighbours: K has 12 O at 2.82 Å [KO₁₂ cuboctahedron]. Ta has 6 O at 2.00 Å [TaO₆ octahedron]. O has 2 Ta at 2.00 Å (180° apart) and 4 K at 2.82 Å. The shortest K–Ta distance is 3.46 Å, K–K 3.99 Å and Ta–Ta 3.99 Å.", "Formation energy: −2.928 eV per atom, from bcc K (space group Im-3m), bcc Ta (space group Im-3m) and O₂ molecules.", "Magnetism: no moments survive from a start with parallel spins.", "Band gap (r²SCAN): 2.62 eV, indirect, from R to Γ. The least direct gap is 3.26 eV, at Γ.", "Band gap in r²SCAN, with spin–orbit coupling: 2.48 eV, against 2.62 eV without it. With it the least direct gap is 3.06 eV.", "In r²SCAN the coupling raises the formation energy by 0.004 eV per atom, to −2.924."]}, "run_times": {"this_calculation": ["r²SCAN single point, 3 runs (5 atoms): from 2 s (686 k-points) to 3 s (128 k-points, spin-polarised) on 4 vCPUs (Intel Xeon), summing to 7 s.", "r²SCAN relaxation (5 atoms, 128 k-points, 4 steps): 3 s on 4 vCPUs (Intel Xeon).", "r²SCAN single point with band energies, 2 runs (5 atoms, 128 k-points): 1 s (bands at 4 k-points) and 2 s (bands at 44 k-points) on 4 vCPUs (Intel Xeon).", "r²SCAN+SOC single point with band energies, 2 runs (5 atoms, 5×5×5 k-mesh): 12 s (bands at 8 k-points) and 13 s (with a search for the band edges over many further k-points) on 4 vCPUs (Intel Xeon).", "Together these used 2.5 vCPU-minutes."]}}